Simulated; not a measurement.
{"formula": "Be2TeSe", "space_group": "I-42d", "property": "point defect", "of": {"defect": "interstitial H"}, "method": {"name": "HSE06 supercell at one k-point, with the atoms held where r²SCAN left them after a search in PBEsol, and corrected for its size", "program": "VASP 6.6.1, with our DFT code for the band gap and the permittivities, and pydefect 0.10.1 for the correction", "known_error": "Hydrogen's levels were 0.09 eV from measured ones on average in eight semiconductors."}, "notes": ["Charges from +1 to −1 were calculated, in a supercell of 48 atoms whose images lie 10.1 Å apart. There, at one mean-value k-point, away from Γ, VASP relaxed eleven defect structures with PBEsol, and then, with r²SCAN, the best at each charge that the defect held. A relaxation stops, often at its first step in the second functional, once it is predicted to gain under 4 meV more in the first or 8 meV in the second, and that gain is counted. One that runs out of steps may have up to 50 meV left. The size correction (after Kumagai and Oba) uses a static permittivity of 8.0.", "Only its likeliest places were calculated, so a lower one may have been missed. Only the nearest neighbours are listed, so longer bonds may be left out.", "The remaining notes are on the crystal's structure and ground state.", "The gap in r²SCAN is typically 20 to 30% too narrow, by our tests.", "With spin–orbit coupling a gap in r²SCAN is usually too narrow, so it needn't be nearer the real one than the gap without."], "caution": "Some of these results are doubtful; see the notes after them.", "values": {"host_band_gap_eV": 2.95, "stable_charges": [1, -1], "transition_levels": [{"charges": "+1/-1", "above_valence_band_eV": 1.12, "below_conduction_band_eV": 1.84}]}, "structure": {"cell": {"a": 5.412, "c": 10.811}, "sites": [["Be", "8d", 0.2779, 0.25, 0.125], ["Te", "4a", 0, 0, 0], ["Se", "4b", 0, 0, 0.5]], "relaxed_in": "r²SCAN", "starting_structure": "a calculated one from the Alexandria database"}, "ground_state": {"method": "r²SCAN", "program": "our DFT code", "energy_above_hull_meV_per_atom": 28, "magnetic_order": "none"}, "notes_on_the_results": {"notes": ["VASP then ran HSE06 on four of the defect's structures and on the perfect cell, with the atoms held. Those are the states that were stable in r²SCAN or might become so, and the hybrid hasn't tested any other charge. The valence-band top is the perfect cell's highest level, moved by r²SCAN's step from its k-point to the true top, and the gap of 3.0 eV is HSE06's by our DFT code. These values leave out spin–orbit coupling, which narrows the ground state's gap by 0.19 eV.", "As the Fermi level rises through the gap, the defect's charge goes from +1 to −1. (+1/−1) lies 1.12 eV above the valence-band top and 1.84 eV below the conduction-band bottom. It takes more than one electron at once (negative U), and there the charge 0 lies 0.58 eV higher.", "Counting from the valence-band top, the study from r²SCAN's energies, in the same gap, has (+1/−1) at 1.11 eV.", "At a charge of +1, it has 1 Be at 1.67 Å and 1 Te at 1.71 Å. At a charge of −1, it has 2 Be at 1.43 Å.", "HSE06 often makes so wide a gap too narrow, by a few tenths of an eV or, in the widest, by over 2 eV, so levels may lie further from one edge or both than is given, and one just inside the true gap may be missed."]}, "run_times": {"this_property": ["Our DFT code, r²SCAN single point (8 atoms, 75 k-points): 6 s on 4 vCPUs (Intel Xeon Platinum 8375C).", "Our DFT code, HSE06 single point with band energies (8 atoms, 75 k-points, bands at 1 k-point): 41 s on 16 vCPUs (AMD EPYC).", "Our DFT code, r²SCAN single point with band energies (8 atoms, 147 k-points, bands at 4 k-points): 9 s on 4 vCPUs (AMD EPYC).", "Our DFT code, r²SCAN DFPT Γ-point phonons, permittivity and Born charges with their ground state (8 atoms, 5×5×5 k-mesh, further k-points of its own for the field's response): 16 s on 16 vCPUs (AMD EPYC).", "pydefect, finite-size charge corrections, 22 runs: 2 to 4 s each on 4 vCPUs (AMD EPYC), summing to 56 s.", "Its runs, timed or not, include those on the perfect crystal, and the semilocal search for the defect's structures."]}}